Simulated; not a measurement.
{"formula": "CdIn4P4S", "space_group": "R3m", "property": "Seebeck coefficient against doping and temperature", "of": {"carriers": "electrons"}, "method": {"name": "Boltzmann equation at a constant relaxation time, on r²SCAN's bands with spin–orbit coupling and without rVV10", "program": "The DFT code and BoltzTraP2 26.3.1", "known_error": "In our tests on 18 doped crystals with gaps under 1 eV in r²SCAN, it missed 76 measured coefficients by 24 μV/K in the median, and nine in ten by under 100. Our checks add no k-points between the lines that a note describes, so a value can occasionally be off by several times what they show, above all where many bands cross near an edge, as in a supercell."}, "notes": ["Each mass is that of one parabolic band with as many electrons and the same conductivity or Seebeck coefficient.", "The values without an axis are for grains of all orientations side by side.", "While one sign of carrier conducts, the coefficient depends on how the relaxation time changes with energy, and not on its length. The second set of values has scattering in proportion to the density of states, which in doped crystals missed measurements by more, nearly always falling short, and sometimes had the wrong sign.", "The highest power factor is sought among the dopings of 10¹⁷ to 10²¹ per cm³ that give the coefficient the carriers' own sign, and leave the Fermi level within 0.5 eV of the gap.", "Doping only moves the Fermi level in the static crystal's bands, which is crude at 10²¹ per cm³. Phonon drag and polarons are left out, and whether the crystal can be so doped or so heated isn't calculated."], "caution": "Some of these results are doubtful; see the notes after them.", "values": {"net_doping_per_cm3": [1e+18, 1e+19, 1e+20, 1e+21], "seebeck_coefficient_microvolt_per_K": {"300 K": [-196, -64, null, null], "600 K": [-287, -121, null, null], "900 K": [-345, -168, -65, null]}, "seebeck_coefficient_with_scattering_by_density_of_states_microvolt_per_K": {"300 K": [-148, -29, null, null], "600 K": [-227, -66, null, null], "900 K": [-278, -101, 4, null]}, "seebeck_coefficient_by_axis_microvolt_per_K": {"a": {"300 K": [-196, -64, null, null], "600 K": [-286, -121, null, null], "900 K": [-345, -168, -73, null]}, "c": {"300 K": [-197, -65, null, null], "600 K": [-288, -121, null, null], "900 K": [-345, -166, -46, null]}}, "conductivity_over_relaxation_time_1e18_per_ohm_m_s": {"300 K": [0.27, 2.3, null, null], "600 K": [0.24, 2.1, null, null], "900 K": [0.22, 2.0, 12, null]}, "conductivity_over_relaxation_time_by_axis_1e18_per_ohm_m_s": {"a": {"300 K": [0.28, 2.3, null, null], "600 K": [0.25, 2.1, null, null], "900 K": [0.22, 2.0, 13, null]}, "c": {"300 K": [0.27, 2.3, null, null], "600 K": [0.24, 2.1, null, null], "900 K": [0.22, 2.0, 11, null]}}, "undoped_seebeck_coefficient_microvolt_per_K": {"600 K": -606, "900 K": -401}, "undoped_seebeck_coefficient_with_scattering_by_density_of_states_microvolt_per_K": {"600 K": -772, "900 K": -510}, "undoped_seebeck_coefficient_by_axis_microvolt_per_K": {"a": {"600 K": -514, "900 K": -336}, "c": {"600 K": -829, "900 K": -557}}, "undoped_conductivity_over_relaxation_time_1e18_per_ohm_m_s": {"600 K": 0.00043, "900 K": 0.015}, "undoped_conductivity_over_relaxation_time_by_axis_1e18_per_ohm_m_s": {"a": {"600 K": 0.00045, "900 K": 0.016}, "c": {"600 K": 0.00038, "900 K": 0.013}}, "undoped_carriers_of_each_sign_per_cm3": {"600 K": 1500000000000000.0, "900 K": 6e+16}, "fermi_level_above_the_conduction_band_bottom_eV": {"300 K": [0.02, 0.16, null, null], "600 K": [-0.03, 0.14, null, null], "900 K": [-0.11, 0.11, 0.5, null]}, "conductivity_mass_in_electron_masses": {"300 K": [0.1, 0.12, null, null], "600 K": [0.12, 0.13, null, null], "900 K": [0.13, 0.14, 0.23, null]}, "seebeck_mass_in_electron_masses": {"300 K": [0.093, 0.1, null, null], "600 K": [0.099, 0.11, null, null], "900 K": [0.11, 0.11, 0.16, null]}, "highest_power_factor_over_relaxation_time_1e10_W_per_m_K2_s": {"300 K": 1.2, "600 K": 3.2, "900 K": 5.7}, "doping_at_that_power_factor_per_cm3": {"300 K": 2e+18, "600 K": 8e+18, "900 K": 2e+19}, "seebeck_coefficient_at_that_power_factor_microvolt_per_K": {"300 K": -135, "600 K": -134, "900 K": -136}, "gap_of_these_bands_eV": 0.93}, "structure": {"cell": {"a": 4.156, "c": 50.997}, "sites": [["Cd", "3a", 0, 0, 0], ["In", "3a", 0, 0, 0.1988], ["In", "3a", 0, 0, 0.3988], ["In", "3a", 0, 0, 0.5985], ["In", "3a", 0, 0, 0.7988], ["P", "3a", 0, 0, 0.0491], ["P", "3a", 0, 0, 0.2492], ["P", "3a", 0, 0, 0.4491], ["P", "3a", 0, 0, 0.8491], ["S", "3a", 0, 0, 0.6475]], "relaxed_in": "r²SCAN+rVV10", "starting_structure": "a calculated one, made by putting other elements into a structure from the Materials Project or the Crystallography Open Database and relaxing it with the learned potential PET-OMat"}, "ground_state": {"method": "r²SCAN+rVV10", "program": "dft", "energy_above_hull_meV_per_atom": 8, "magnetic_order": "none"}, "notes_on_the_results": {"notes": ["The bands have a gap of 0.93 eV, against a gap of 0.96 eV without spin–orbit coupling.", "The sums count the calculated bands' states within 1.2 eV of the band edges, with BoltzTraP2's limit on the Fermi function's argument (fd._FD_XMAX) set to 60. For the second set, our script finds the mean squared velocity at each energy in bins of 0.005 meV, on up to eight randomly shifted k-meshes.", "BoltzTraP2 interpolated the bands from 550 k-points that symmetry leaves distinct, and misses further points near the edges by about 1 meV. The crystal's lattice planes lie up to 17.0 Å apart, so each k-point near a band edge was put on a line of 16 across the zone, at right angles to those planes. As a check, the sums were repeated with lines of half as many, and with a Fourier series that is smoother from one line to the next, each time with other random shifts. That changes the given tables of Seebeck coefficients and conductivities by 3% or less, with a coefficient's size taken as at least 86 μV/K and at most 500.", "The undoped values hang on the gap, and the coefficient above all on the assumption that electrons and holes have the same relaxation time. At 600 and 900 K they hold only for a perfect crystal, since a real one's defects can outnumber so few carriers. At 300 K so few carriers cross the gap that they aren't given.", "A null Seebeck coefficient at one doping is where the Fermi level would lie over 0.5 eV beyond the gap, which wasn't calculated.", "The remaining notes are on the crystal's structure and ground state.", "At its size, the gap in r²SCAN+rVV10 is typically 20 to 40% too narrow, by our tests, and can be under half the real one."]}, "run_times": {"this_property": ["r²SCAN single point, 2 runs (10 atoms): 7 s (49 k-points) and 16 s (196 k-points) on 4 vCPUs (AMD EPYC).", "r²SCAN single point with band energies, 2 runs (10 atoms, 121 k-points): 10 s (bands at 3 k-points) and 31 s (bands at 72 k-points) on 4 vCPUs (AMD EPYC).", "r²SCAN+SOC single point with band energies, 6 runs (10 atoms, 100 k-points): from 17 s (bands at 12 k-points) to 4.3 min (bands at 233 k-points) on 16 vCPUs, summing to 9.3 min.", "BoltzTraP2, band interpolation and Boltzmann transport, 3 runs (10 atoms, 26 bands): from 40 s (550 irreducible k-points) to 63 s (286 irreducible k-points) on 4 vCPUs (AMD EPYC), summing to 2.7 min.", "Together these used 2.7 vCPU-hours."]}}